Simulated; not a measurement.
{"property": "XPS core-level shifts at a defect", "host": "monoclinic HfO₂", "formula": "HfO2", "space_group": "P2_1/c", "defect": "N on a site of O", "symbol": "N_O(-1)", "charge": -1, "series": ["Core-level shifts of the host's atoms around a guest on a site of O in monoclinic HfO₂"], "method": "Every value is calculated by DFT, and not measured, in the plane-wave PAW program VASP 6.6.1. The cell has 144 sites, on a lattice from r²SCAN in our DFT code, with one mean-value k-point, a cutoff of 410 eV and the PAW files Hf_sv_GW, N and O. The start is the lowest state of this charge in an earlier search of many sites, shapes and spins, in r²SCAN and HSE06. Its relaxation is in the meta-GGA r²SCAN, as a closed shell. That state's bonds, charges and core levels are used to choose at most three atoms, within 5.5 Å of the defect. On that structure, r²SCAN, the screened hybrid HSE06 and the GGA PBEsol give each one's binding energy as the difference of two total energies (ΔSCF), without and with a whole core hole. Its electron leaves the cell, the valence electrons relax, and the atoms and the other core electrons are held. The hole has no spin, and there is no spin–orbit coupling. Such an energy holds a constant of the PAW file, so only its shift is given, from a reference in the same supercell. Our own code aligns each cell with the perfect one by its far atoms' core levels, and takes out the potential of a charged defect's images, as Kumagai and Oba's point charges (Phys. Rev. B 89, 195205) in the crystal's calculated static permittivity. Bader charges are from critic2, with the smooth valence density summed in the whole density's basins, so they can differ from all-electron ones. The warm-ups start from neutral atoms' density, which in a charged cell draws a harmless warning from VASP's mixer (BRMIX).", "definitions": "A positive shift is to a higher binding energy. It's that between two peaks of one sample, with one Fermi level, in the limit of few defects. A defect that moves the Fermi level also moves all the peaks together, which isn't counted. A charged defect's own potential is counted, with no screening by free carriers or by a nearby defect of the other sign. The initial-state part is from the Kohn–Sham core level in the ground state, and the screening part is the rest, which is negative where the electrons screen the hole better than at the reference. The final state is the one that an SCF with a closed shell reached, and there are no satellites, widths or intensities. Few atoms lie beside a dilute defect, so a shift doesn't show that its peak could be seen. A small v is a vacancy.", "lab_check": "This method missed its lab check, whose mark was a mean miss of 25%. On 36 shifts of a host's atom with one or two known bonds changed, r²SCAN's mean miss was 0.63 eV, or 56% of the measured shifts' mean size (59% in HSE06 and 52% in PBEsol). Of the 34 that were measured at 0.3 eV or more, it gave 33 the right sign and 1 almost no shift, but it gave the smaller shift of Si–H in silicon the wrong sign. All are lines of O, C, Si, Ge or As, so no metal's line was checked, and none was measured at a lone defect in a bulk crystal. They are of the same bond at a surface, at an interface or in a film, where its strain, screening and charge differ. Our shift was too large in 13 of the 14 where our defect was charged (mostly O–H), and too small in 15 of the 22 where it was neutral. On 6 shifts between two forms of a guest, mostly in heavily doped or implanted samples, r²SCAN's mean miss was 2.55 eV (89%), with every sign right. Most of that miss is from two shifts in SiO₂ between forms of opposite charge, which it made about 2.5 times too large.", "known_error": "In our tests in r²SCAN, a cell about twice as large moved 35 shifts at 16 charged defects by a mean 0.02 eV (1.5% of their mean size) and at most 0.08, and 12 shifts at 6 neutral ones by a mean 0.04 eV (6%) and at most 0.15, at a deep defect in silicon. A cutoff of 600 eV with harder PAW files for the light elements moved 20 shifts by a mean 0.01 eV (0.7%). Like atoms' core levels in the perfect cells differ by up to 0.04 eV, and mostly by under 0.01, so a shift of under 0.1 eV means little. Searching 61 defects again, with three times the random moves, found a lower state at 7 of their 183 stable charges (4%).", "notes": ["N's own line isn't given, as this defect is the reference for N's other forms in this crystal.", "In our tests on a few gas molecules, this PAW file for Hf, with its frozen core, made Hf 4f shifts from the HfO₂ molecule's line about 0.3 eV (19%) larger than all-electron ΔSCF's in PySCF."], "lines": [{"line": "Hf 4f", "atom": "Hf3", "which": "the Hf whose bonds the defect changes most, or one of several such, which is on or near a site of its own, 2.1 Å from the nearest part of the defect", "neighbours_in_r²SCAN": "6 O at 2.06 to 2.26 Å and 1 N at 2.12 Å", "Bader_charge_in_r²SCAN_e": 2.6, "against": "the line of Hf in the perfect crystal", "shift_eV": {"r²SCAN": -0.63, "HSE06": -0.66, "PBEsol": -0.59}, "agreement_between_methods": "The three methods agree on the sign. They span 0.07 eV, or 11% of their mean size.", "parts_in_r²SCAN_eV": {"initial_state": -0.52, "screening": -0.11}, "alignment_and_images_included_in_r²SCAN_eV": -0.17, "reference_sites_in_r²SCAN": [{"neighbours": "7 O at 2.04 to 2.25 Å", "Bader_charge_e": 2.65}]}, {"line": "O 1s", "atom": "O6", "which": "of the O at and around the defect, the one with the largest initial-state shift, which is on or near a site of its own, 2.6 Å from the nearest part of the defect", "neighbours_in_r²SCAN": "3 Hf at 2.02 to 2.15 Å and 1 N at 2.57 Å", "Bader_charge_in_r²SCAN_e": -1.29, "against": "the line of O on the same kind of site in the perfect crystal", "shift_eV": {"r²SCAN": -0.38, "HSE06": -0.4, "PBEsol": -0.36}, "shift_from_the_mean_line_of_all_its_sites_eV": {"r²SCAN": -0.63, "HSE06": -0.66, "PBEsol": -0.6}, "agreement_between_methods": "The three methods agree on the sign. They span 0.04 eV, or 11% of their mean size.", "parts_in_r²SCAN_eV": {"initial_state": -0.34, "screening": -0.04}, "alignment_and_images_included_in_r²SCAN_eV": -0.17, "reference_sites_in_r²SCAN": [{"share": 0.5, "neighbours": "4 Hf at 2.14 to 2.25 Å", "Bader_charge_e": -1.35, "shift_from_the_mean_eV": 0.24}, {"is_this_atom's": true, "share": 0.5, "neighbours": "3 Hf at 2.04 to 2.14 Å", "Bader_charge_e": -1.29, "shift_from_the_mean_eV": -0.24}]}], "structure_in_r²SCAN": {"shape": "One N lies on a 4-fold site of O, with 4 Hf at 2.10 to 2.17 Å and 4 O at 2.57 to 2.70 Å. The site of O that holds N is of kind 1 of 2, which has 4 Hf at 2.14 to 2.25 Å in the perfect crystal.", "largest_force_eV_per_Å": 0.03, "triplet_above_the_closed_shell_at_this_structure_and_k_point_eV": 4.57, "nearest_and_most_shifted_atoms": {"columns": "atom, x, y and z (Å from the defect's middle), Bader charge (e), and initial-state shift (eV; Hf 4f and O 1s) from its own site in the perfect crystal, or for one of the defect's own atoms from its reference", "rows": ["N1 0.000 0.000 0.000 -1.70 –", "Hf2 0.633 1.436 1.395 +2.60 -0.52", "Hf3 -1.528 -1.091 0.978 +2.60 -0.52", "Hf4 1.046 -1.498 -1.144 +2.62 -0.41", "Hf5 -1.096 1.015 -1.578 +2.60 -0.48", "O6 -2.370 -0.443 -0.895 -1.29 -0.34", "O7 -0.498 2.571 -0.214 -1.35 -0.27", "O8 0.457 -0.080 -2.642 -1.35 -0.23", "O9 -0.433 -0.076 2.669 -1.35 -0.22", "O10 -0.488 -2.712 -0.190 -1.35 -0.24", "O11 2.388 0.382 1.718 -1.30 -0.22", "O12 1.854 -2.233 0.716 -1.29 -0.23", "O13 2.829 -0.482 -0.907 -1.29 -0.19", "O14 -2.754 0.375 1.737 -1.30 -0.23", "O15 1.838 2.960 0.699 -1.30 -0.23", "O16 -0.921 2.580 2.408 -1.36 -0.21", "O17 -3.282 -2.228 0.700 -1.30 -0.30", "O18 2.257 -3.066 -1.894 -1.30 -0.34"]}, "primitive_cell_Å": ["5.1136 0.0000 -0.0068", "0.0000 5.1816 0.0000", "-0.8647 0.0000 5.2237"], "supercell_matrix": [[-1, 2, -1], [1, 2, 1], [2, -1, -1]], "nearest_image_Å": 12.4}, "run_times": ["r²SCAN relaxation in VASP, with core levels and a triplet's single point (144 atoms): 472 s on 16 vCPUs (AMD EPYC).", "r²SCAN relaxation of the perfect cell in VASP, with core levels and Bader charges (144 atoms): 341 s on 16 vCPUs (AMD EPYC).", "r²SCAN single point in VASP, and its Bader charges in critic2, 2 runs (144 atoms): 270 to 274 s each on 16 vCPUs (AMD EPYC, Intel Xeon).", "r²SCAN single points without a core hole and with each, in VASP, from a semilocal warm-up, 3 runs (144 atoms): 531 to 891 s each on 16 vCPUs (AMD EPYC).", "HSE06 single point without a core hole, in VASP, from a semilocal warm-up, 2 runs (144 atoms): 1,096 to 1,274 s each on 16 vCPUs (AMD EPYC, Intel Xeon).", "HSE06 single point with a core hole, in VASP, from a semilocal warm-up, 5 runs (144 atoms): 1,119 to 1,667 s each on 16 vCPUs (AMD EPYC, Intel Xeon).", "PBEsol single points without a core hole and with each, in VASP, from a semilocal warm-up, 3 runs (144 atoms): 317 to 549 s each on 16 vCPUs (AMD EPYC).", "PBEsol single point without a core hole, in VASP, from a semilocal warm-up (144 atoms): 222 s on 16 vCPUs (AMD EPYC)."]}